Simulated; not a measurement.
{"formula": "NbO(AsO4)", "space_group": "Pnma", "property": "refractive index and optical absorption", "method": {"name": "r²SCAN by independent particles, moved to HSE06's gap, without excitons, local fields, phonons or spin–orbit coupling", "program": "dft", "known_error": "In our tests on 54 crystals with direct gaps over 1.2 eV, it missed the refractive index measured below the gap by 3% on average, while Abbe numbers were about a quarter too high, and absorption near the edge was often only half the measured."}, "notes": ["The onsets share the error of HSE06's gap. In our tests on 25 oxides of early transition metals to which it gave 2 to 4 eV, HSE06 missed the measured gap, mostly an edge of absorption, by 0.4 eV on average, and was usually too wide.", "The remaining notes are on the crystal's structure and ground state.", "The gap in r²SCAN is typically 20 to 30% too narrow, by our tests."], "structure": {"cell": {"a": 11.674, "b": 5.515, "c": 6.878}, "sites": [["Nb", "4c", 0.059, 0.25, 0.1605], ["As", "4c", 0.3462, 0.25, 0.9725], ["O", "4a", 0, 0, 0], ["O", "4c", 0.2049, 0.25, 0.0178], ["O", "4c", 0.4137, 0.25, 0.1874], ["O", "8d", 0.1223, 0.0003, 0.3482]], "relaxed_in": "r²SCAN", "starting_structure": "a calculated one from the Alexandria database"}, "values": {"refractive_index_at_long_wavelengths": 1.9, "electronic_permittivity": 3.6, "refractive_index_at_589_nm": 1.95, "refractive_index_at_589_nm_by_polarisation": {"along a": 1.91, "along b": 2.01, "along c": 1.94}, "birefringence_at_long_wavelengths": 0.085, "birefringence_at_589_nm": 0.102, "abbe_number": 22, "onset_of_direct_absorption_at_1_per_μm_eV": 3.99, "onset_above_band_gap_eV": 0.03, "onset_of_direct_absorption_at_10_per_μm_eV": 4.85, "direct_absorption_at_589_nm_per_μm": 0, "efficiency_of_an_ideal_solar_cell_0.5_μm_thick_by_direct_absorption_percent": 0.0}, "ground_state": {"method": "r²SCAN", "program": "dft", "energy_above_hull_meV_per_atom": 10, "magnetic_order": "none"}, "notes_on_the_results": {"notes": ["Every transition is moved up by 1.00 eV, which makes the least direct gap 3.96 eV, as in HSE06. That is also its band gap.", "The transition across r²SCAN's least direct gap, at Γ, is forbidden or nearly so: its Kane energy 2|p|²/m is under 0.01 eV. The first transition at that point whose mean Kane energy is 1 eV or more lies 0.82 eV higher.", "Some polarisation reaches 1 per μm at 3.98 eV, and at 4.68 eV all of them do, a spread of 0.70 eV. By axis, it is first reached at 4.66 eV along a, 3.98 eV along b and 4.68 eV along c.", "Up to 11 eV, the mean ε₂, smoothed by 0.1 eV, has peaks of 5.6 at 5.5 eV and 3.1 at 7.8 eV.", "The remaining notes are on the crystal's structure and ground state.", "The crystal lies 10 meV per atom above another structure of this formula, one from OQMD in space group P4/n."]}, "run_times": {"this_property": ["HSE06 single point with band energies (28 atoms, 24 k-points, bands at 3 k-points): 34 s on 16 vCPUs (AMD EPYC).", "r²SCAN single point with independent-particle optics (28 atoms, 40 k-points, 227 bands, k·p interpolation between the k-points): 2.4 min on 4 vCPUs (Intel Xeon).", "r²SCAN single point with independent-particle optics (28 atoms, 40 k-points, 1 k-point for the optics, 66 empty bands): 49 s on 4 vCPUs (Intel Xeon).", "Together these used 22 vCPU-minutes."]}}